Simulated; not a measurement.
{"formula": "InN", "space_group": "P6_3mc", "property": "the optical frequencies, with the atoms that move in each", "method": {"name": "lattice dynamics at Γ, starting from the crystal as relaxed in revTPSS", "program": "VASP 6.6.1", "run_in": "revTPSS", "as_run": ["VASP calculated the vibrations at Γ from displacements in revTPSS, for the relaxed crystal."], "in_general": "The harmonic frequencies at the zone centre of the primitive cell are calculated in the ground state's own method and magnetic order, for a metal or an insulator. They leave out the longitudinal shift, anharmonicity and the rest of the zone, so they can't show that a crystal is stable. Against 15 or more crystals' measurements, r²SCAN's and HSE06's highest frequency was typically 2 or 3% off, more if soft. Our DFT code gives the force constants, or VASP the forces on displaced atoms, from which our own scripts take them. The scripts impose the crystal's symmetry and the acoustic sum rule, and find the modes."}, "notes": ["VASP calculated the vibrations at Γ from displacements in revTPSS, for the relaxed crystal."], "structure": {"cell": {"a": 3.558, "c": 5.73}, "sites": [["In", "2b", "1/3", "2/3", 0], ["N", "2b", "1/3", "2/3", 0.3797]], "relaxed_in": "revTPSS", "starting_structure": "a measured one from the Crystallography Open Database"}, "values": {"lowest_optical_vibration_at_Γ_in_cm⁻¹": 79, "highest_vibration_at_Γ_without_the_longitudinal_shift_in_cm⁻¹": 553}, "notes_on_the_results": {"notes": ["Optical vibrations at Γ in cm⁻¹, each with the element that has the largest share of its kinetic energy: 79 (×2, 91% In), 214 (99% In), 430 (89% N), 457 (×2, 89% N), 471 (×2, 91% N), 553 (99% N).", "Each element's frequency in cm⁻¹, if one of its atoms moved in every primitive cell, all in step, with the other atoms held, as a root mean square over sites and directions: In 164 and N 456. That leaves out the forces between an atom and its own copies, the nearest 3.6 Å away, so an atom that moved alone could be far faster. The root mean square of all the frequencies at Γ, with the three acoustic ones as zero, is 343 cm⁻¹."]}, "run_times": {"this_calculation": ["VASP, revTPSS forces in one displaced cell for Γ phonons, 4 runs (4 atoms, 3,888 k-points): 5.6 to 15 min each on 16 vCPUs (AMD EPYC), summing to 40 min."]}}